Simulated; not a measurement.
{"formula": "Ge3Si", "space_group": "P-4m2", "property": "orbital make-up of the electronic states", "method": {"name": "r²SCAN, with Löwdin's projections of the states", "program": "our DFT code", "known_error": "In our tests on 61 crystals, our DFT code and VASP agreed within 0.05 eV on a centre and 1 point on a share nine times in ten, but another choice of orbitals often changes a share by 10 to 60% of itself, and typically moves a centre by 0.1 eV, or by 0.3 for an early metal's d and 0.7 for a metal's p."}, "notes": ["Our DFT code projects the states on free atoms' orbitals, made orthogonal by Löwdin's method, and our own script averages over energy, so counts and shares are approximate.", "A shell's centre is the mean energy of the middle 80% of its filled states, over all its element's atoms, and its marks are the means around their 10% and 90% points. Its count includes its share of the bonds, so a formally empty shell has one too.", "Energies are from the valence-band top, and states are counted down to −17 eV. A shell may have gaps between its marks, so its centre is a mean and needn't be a level. Weight in a distant band can pull a mark far out, and the centre too.", "The shares of the highest filled and the lowest empty state are means over any states that are degenerate with them. Those within 0.3 eV can differ, since a flatter band nearby can outweigh that state.", "The rest of the states lies in shells that aren't named, such as most elements' outer s, or in no orbital, as between the atoms."], "values": {"filled_shells": {"Ge 4s": {"electrons_per_atom": 1.3, "centre_eV": -9.37, "lower_mark_eV": -12.0, "upper_mark_eV": -5.1}, "Ge 4p": {"electrons_per_atom": 2.7, "centre_eV": -3.76, "lower_mark_eV": -9.0, "upper_mark_eV": -1.4}, "Si 3p": {"electrons_per_atom": 2.7, "centre_eV": -3.95, "lower_mark_eV": -9.4, "upper_mark_eV": -1.6}}, "shares_within_0.3_eV_of_the_valence_band_top_percent": {"Ge 4p": 78, "Si 3p": 19, "Ge 4s": 1, "the rest": 2}, "shares_within_0.3_eV_of_the_conduction_band_bottom_percent": {"Ge 4p": 44, "Ge 4s": 35, "Si 3p": 11, "the rest": 10}, "shares_of_the_highest_filled_state_percent": {"Ge 4p": 78, "Si 3p": 20, "the rest": 2}, "shares_of_the_lowest_empty_state_percent": {"Ge 4s": 63, "Ge 4p": 21, "Si 3p": 12, "the rest": 4}}, "structure": {"cell": {"a": 3.967, "c": 5.604}, "sites": [["Ge", "1a", 0, 0, 0], ["Ge", "2g", 0, 0.5, 0.2557], ["Si", "1c", 0.5, 0.5, 0.5]], "relaxed_in": "r²SCAN", "starting_structure": "an ordered model of a disordered alloy, made by putting other elements into a structure from the Materials Project or the Crystallography Open Database and relaxing it with the learned potential PET-OMat"}, "ground_state": {"method": "r²SCAN", "program": "our DFT code", "energy_above_hull_meV_per_atom": 8, "magnetic_order": "none"}, "notes_on_the_results": {"notes": ["The remaining notes are on the crystal's structure and ground state.", "At its size, the gap in r²SCAN is typically 20 to 40% too narrow, by our tests, and can be under half the real one."]}, "run_times": {"this_property": ["Our DFT code, r²SCAN single point with density of states (4 atoms, 320 k-points, 1,960-point k-mesh for the density of states): 15 s on 4 vCPUs (AMD EPYC)."]}}